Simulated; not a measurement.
{"formula": "Ti2Fe", "space_group": "Cmcm", "property": "plasma frequency and Fermi velocity", "method": {"name": "r²SCAN", "program": "The DFT code and BoltzTraP2 26.3.1", "known_error": "In our tests on 28 metals, its plasma frequencies missed the measured ones by 13% in the median and were mostly too high, most of all in the magnets Fe and FeSn, at 1.7 and 2.6 times the measured."}, "notes": ["BoltzTraP2 interpolated the bands from 528 irreducible k-points. The sums over the Fermi surface are at 300 K, without spin–orbit coupling. The plasma frequency is Drude's, unscreened. All electrons are taken to have one mean free path λ, which isn't calculated. Correlations that make electrons heavier are left out.", "These are the figures of the magnetic order that is given, and can change much with that order.", "The remaining notes are on the crystal's structure and ground state.", "r²SCAN puts the magnetic metals Cr, Fe and Co too low in energy beside many of their compounds, so one that has been made can seem unstable, most of all where that element is among its competing phases.", "r²SCAN can give a metal moments that are too large, or that the real one lacks, and can choose the wrong order."], "structure": {"cell": {"a": 3.053, "b": 13.014, "c": 4.347}, "sites": [["Ti", "4c", 0, 0.0771, 0.25], ["Ti", "4c", 0, 0.7716, 0.25], ["Fe", "4c", 0, 0.4217, 0.25]], "relaxed_in": "r²SCAN", "starting_structure": "a calculated one from the Open Quantum Materials Database"}, "values": {"plasma_frequency_eV": 3.25, "rms_fermi_velocity_1e5_m_per_s": 2.82, "resistivity_times_mean_free_path_1e-16_ohm_m2": 14.6, "lowest_plasma_frequency_eV": 1.63, "highest_plasma_frequency_eV": 4.42, "resistivity_times_mean_free_path_along_best_axis_1e-16_ohm_m2": 8.42, "resistivity_times_mean_free_path_along_worst_axis_1e-16_ohm_m2": 50.3}, "ground_state": {"method": "r²SCAN", "program": "dft", "energy_above_hull_meV_per_atom": 34, "magnetic_order": "antiferromagnetic"}, "notes_on_the_results": {"notes": ["The plasma frequency is 4.42 eV along a, 3.07 along c and 1.63 along b, with a root mean square of 3.25. On their own k-mesh, these sums have 0.73 states per eV and atom at the Fermi level.", "The resistivity times λ is 8.42 × 10⁻¹⁶ Ω m² along a, 15.1 along c and 50.3 along b, with a harmonic mean of 14.6."]}, "run_times": {"this_property": ["r²SCAN single point with band energies, 5 runs (12 atoms, 560 k-points, spin-polarised): from 29 s (bands at 90 k-points) to 58 s (bands at 320 k-points) on 16 vCPUs (AMD EPYC), summing to 3.5 min.", "BoltzTraP2, band interpolation and Boltzmann transport, 3 runs (12 atoms, 20 bands): from 8 s (90 irreducible k-points) to 9 s (225 irreducible k-points) on 4 vCPUs (AMD EPYC), summing to 25 s.", "Together these used 57 vCPU-minutes."]}}